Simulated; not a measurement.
{"formula": "Ba2PtIn7", "space_group": "P-4m2", "property": "optical response and colour of a metal", "method": {"name": "r²SCAN", "program": "dft", "known_error": "In our tests on 21 metals, its reflectance near 633 nm missed the measured one by 4 percentage points in the median, but by 19 to 28 in copper, TiN and AuAl₂, and in an earlier test by 38 in VN."}, "notes": ["The spectrum is that of independent particles, without local fields or spin–orbit coupling. The free electrons' damping isn't calculated, but taken as 0.1 eV. The transitions between bands are smeared by 0.1 eV, and their lifetimes, which would smooth peaks and dips, are left out.", "A reflectance is a flat surface's at normal incidence, and the colour is that of its mirror reflection in daylight. They and ε are means over polarisations. The film is free-standing and has that mean ε, and the sunlight is AM1.5G. The sphere is far smaller than the wavelength, and a value for a range is a mean over photon energy.", "The lowest plasmon is taken as the first energy at which ε₁ rises through zero with an ε₂ under 2, or under 5 if that zero is sharp. The strongest peak of energy loss can lie far higher. Over 8 eV ε₁ often grazes zero, so the plasmon can be many eV wide, and another zero could have counted. Its energy hasn't been tested against measurement."], "values": {"unscreened_plasma_energy_of_free_electrons_eV": 4.25, "least_unscreened_plasma_energy_over_polarisations_eV": 2.92, "polarisation_of_plasmon_and_onset": "across c", "lowest_plasmon_eV": 10.59, "interband_onset_eV": null, "reflectance_percent": {"450 nm": 59, "550 nm": 59, "633 nm": 61, "650 nm": 61}, "permittivity_at_633_nm": {"ε1": -6.1, "ε2": 20}, "interband_ε2": {"0.5 eV": 71, "0.75 eV": 38, "1 eV": 22, "1.25 eV": 19, "1.5 eV": 30, "2 eV": 20, "3 eV": 10, "5 eV": 5.1}, "plasmonic_quality_−ε1/ε2_at_633_nm": 0.3, "colour_CIELAB": {"L*": 81, "a*": 1, "b*": 1, "C*": 1}, "sunlight_absorbed_by_an_opaque_piece_percent": 38, "daylight_through_a_10_nm_film_percent": 24, "width_of_hyperbolic_range_eV": 0.0, "absorption_of_a_small_sphere_in_water_um2_per_um3": {"400 to 700 nm": 17, "700 to 1350 nm": 5.5}, "mean_interband_ε2_from_800_to_2500_nm": 32}, "structure": {"cell": {"a": 4.907, "c": 11.878}, "sites": [["Ba", "2g", 0, 0.5, 0.2365], ["Pt", "1a", 0, 0, 0], ["In", "1b", 0.5, 0.5, 0], ["In", "1c", 0.5, 0.5, 0.5], ["In", "1d", 0, 0, 0.5], ["In", "2g", 0, 0.5, 0.6417], ["In", "2g", 0, 0.5, 0.8842]], "relaxed_in": "r²SCAN", "starting_structure": "a calculated one from the Alexandria database"}, "ground_state": {"method": "r²SCAN", "program": "dft", "energy_above_hull_meV_per_atom": 74, "magnetic_order": "none"}, "notes_on_the_results": {"notes": ["The free electrons' plasma energy is 4.25 eV (4.8 across c and 2.9 along c). The plasmon is given for light polarised across c, where the crystal conducts best. That polarisation's ε₁ first rises through zero at 1.18 eV, but with an ε₂ of 18 that is too damped to count as a plasmon. The lowest zero that is sharp, or has little loss, is the plasmon at 10.59 eV.", "Up to 8 eV, the mean ε₂ of the transitions between bands has a local peak of 30 at 1.5 eV. For light polarised across c, the ε₂ of the transitions between bands is already over 1 at 0.3 eV, the lowest energy that is looked at, so no onset is given. A clear window, in which it stays under 1 just above the plasmon, is looked for only where the plasmon lies under 5 eV.", "At 633 nm, by axis, ε is −9.2 + 21i across c and −0.05 + 20i along c. Depending on the polarisation, it reflects 64% across c and 54% along c, a contrast of 10 points.", "The absorption of a small sphere of it in water has no strong, clear peak between 0.5 and 5 eV, but rises to 101 μm² per μm³ by 5 eV. The sphere's plasmon needs ε₁ near −3.5 and a small ε₂.", "From 1.47 eV to 1.92 eV, ε₁ is negative for one polarisation and positive for another, and that is the widest of several such stretches. But to count as hyperbolic it has to be larger in size than ε₂ in both, and no such range is 0.05 eV wide. Within that stretch it comes nearest at 1.60 eV, where ε is −8.1 + 34i across c and 4.8 + 21i along c."]}, "run_times": {"this_property": ["r²SCAN single point with independent-particle optics (10 atoms, 200 k-points, 159 bands, k·p interpolation between the k-points): 2.1 min on 4 vCPUs (AMD EPYC)."]}}